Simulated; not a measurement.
{"formula": "K3PO3Se", "space_group": "P2_1/m", "property": "spin–orbit splittings at the band edges", "method": {"name": "r²SCAN with spin–orbit coupling", "program": "dft", "known_error": "In our tests on 11 semiconductors with no atom heavier than tellurium, r²SCAN's split-off energies were typically 5% under the measured ones (in Carrier and Wei, arXiv:cond-mat/0403409), while its gaps are usually too narrow, and its spin splittings have had only one test against measurement (Sakano et al., arXiv:1205.3005)."}, "notes": ["The bands, and so the gap, were made self-consistent with spin–orbit coupling, with no atom moved.", "The crystal has an inversion, which with time reversal keeps every level twofold, so no band's spins are split.", "Coordinates of k are in the reciprocal axes of the conventional cell.", "The remaining notes are on the crystal's structure and ground state.", "The gap in r²SCAN is typically 20 to 30% too narrow, by our tests."], "values": {"r²SCAN_gap_without_the_coupling_eV": 3.91, "r²SCAN_gap_with_the_coupling_eV": 3.89, "valence_top_at": "zone-boundary point k = (0, 0, 0.5)", "conduction_bottom_at": "Γ", "valence_spin_splitting_meV": 0, "valence_spin_splitting_coefficient_α_eV_Å": 0, "conduction_spin_splitting_meV": 0, "conduction_spin_splitting_coefficient_α_eV_Å": 0}, "structure": {"cell": {"a": 6.652, "b": 5.785, "c": 8.819, "beta": 103.78}, "sites": [["K", "2e", 0.1737, 0.25, 0.0322], ["K", "2e", 0.274, 0.25, 0.488], ["K", "2e", 0.736, 0.25, 0.2386], ["P", "2e", 0.8204, 0.25, 0.7045], ["O", "2e", 0.7081, 0.25, 0.5315], ["O", "4f", 0.0511, 0.5308, 0.2478], ["Se", "2e", 0.5747, 0.25, 0.8449]], "relaxed_in": "r²SCAN", "starting_structure": "a guess, made by putting other elements into another crystal's structure, and relaxing or resizing it with learned potentials"}, "ground_state": {"method": "r²SCAN", "program": "dft", "energy_above_hull_meV_per_atom": 0, "magnetic_order": "none"}, "notes_on_the_results": {"notes": ["Without the coupling, neither edge is a threefold level that lies clear of the other bands, so no split-off energy is given."]}, "run_times": {"this_property": ["r²SCAN+SOC single point with band energies (16 atoms, 36 k-points, with a search for the band edges over many further k-points): 7 s on 16 vCPUs (AMD EPYC)."]}}